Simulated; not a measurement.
{"formula": "InGa3Sb4", "space_group": "P-43m", "property": "surface energy and band edges", "of": {"face": "(1 0 0)", "termination": "half a plane of Ga, with 2 Sb at 1.50 Å beneath it as cut"}, "method": {"name": "r²SCAN+rVV10 on a slab, with HSE06 for the band edges that are marked so", "program": "dft", "known_error": "In our tests on ten faces, ionisation energies were on average 0.4 eV off in HSE06 and 0.8 in r²SCAN, and up to 1.1 and 1.7 too low (MgO), and seven faces' affinities 0.3 and 0.4 eV off on average, and up to 0.9 and 1.2; the surface energy is untested."}, "notes": ["The cut leaves half of one plane on each side, and a face that ends in a whole plane can have very different values.", "The cut breaks 10.4 Ga–Sb (2.66 Å) bonds per nm², for the two new faces together.", "The slab is bare and stoichiometric. A learned potential (PET-OMat) chose its cut and starting positions, from which r²SCAN+rVV10 relaxed it, with its middle held. A reconstruction may have been missed.", "The remaining notes are on the crystal's structure and ground state.", "With spin–orbit coupling a gap in r²SCAN+rVV10 is usually too narrow, so it needn't be nearer the real one than the gap without."], "caution": "Some of these results are doubtful; see the notes after them.", "values": {"surface_energy_J_per_m2": 0.77, "ionisation_energy_eV": 4.49, "electron_affinity_eV": 4.3, "ionisation_energy_hse06_eV": 4.61, "electron_affinity_hse06_eV": 4.08, "gap_at_face_eV": 0.19, "tensile_surface_stress_averaged_over_directions_N_per_m": 0.3, "outer_atoms_move_out_from_slab_middle_A": {"Ga": -1.36}}, "structure": {"cell": {"a": 6.211}, "sites": [["In", "1a", 0, 0, 0], ["Ga", "3c", 0, 0.5, 0.5], ["Sb", "4e", 0.2583, 0.2583, 0.2583]], "relaxed_in": "r²SCAN+rVV10", "starting_structure": "an ordered model of a disordered alloy, made by putting other elements into a structure from the Materials Project or the Crystallography Open Database and relaxing it with the learned potential PET-OMat", "slab": {"atoms": 32, "thickness_A": 24.8, "surface_cell": {"a": 6.21, "b": 6.21, "gamma": 90.0}}}, "ground_state": {"method": "r²SCAN+rVV10", "program": "dft", "energy_above_hull_meV_per_atom": 14, "magnetic_order": "none"}, "notes_on_the_results": {"notes": ["Relaxing moves Ga atoms by up to 1.4 Å, so the values are of a face that has rearranged, and may no longer end as it was cut.", "The values leave out spin–orbit coupling, which takes the crystal's gap from 0.19 to 0.00 eV, and can move both band edges. If it inverts the bands, the real face may have states that cross the gap.", "The remaining notes are on the crystal's structure and ground state.", "In r²SCAN+rVV10, a gap as narrow as this crystal's is often half the real one, or less."]}, "run_times": {"this_property": ["The learned potential PET-OMat, first guess at the structure, which DFT may not use (8 atoms): 8 s on 4 vCPUs (Intel Xeon).", "The learned potential PET-OMat, screening and relaxations of candidate slabs, 3 runs (at most 128 atoms): from 75 s (1 face) to 5.4 min (9 faces) on 16 vCPUs (AMD EPYC), summing to 8.2 min.", "r²SCAN+rVV10 single point, 17 runs: from 14 s (24 atoms, 25 k-points, cell with vacuum) to 6.7 min (96 atoms, 20 k-points, cell with vacuum) on 16 vCPUs (AMD EPYC), summing to 30 min.", "r²SCAN+rVV10 single point, 6 runs: from 11 s (8 atoms, 150 k-points) to 76 s (8 atoms, 864 k-points) on 4 vCPUs (AMD EPYC), summing to 3.2 min.", "r²SCAN+rVV10 relaxation in a fixed cell, 9 runs (cell with vacuum): from 11 s (24 atoms, 16 k-points, 4 steps) to 6.7 min (96 atoms, 9 k-points, 6 steps) on 16 vCPUs (AMD EPYC), summing to 20 min.", "r²SCAN+rVV10 single point with band energies, 4 runs (cell with vacuum): from 26 s (32 atoms, 25 k-points, bands at 11 k-points) to 8.5 min (96 atoms, 20 k-points, bands at 14 k-points) on 16 vCPUs (AMD EPYC), summing to 16 min.", "r²SCAN+rVV10 single point with band energies, 2 runs (8 atoms, bands at 1 k-point): 5 s (54 k-points) and 6 s (5×5×5 k-mesh) on 4 vCPUs (AMD EPYC).", "HSE06 single point with band energies, 2 runs (8 atoms, 54 k-points, bands at 2 k-points): 25 to 32 s each on 16 vCPUs (AMD EPYC).", "HSE06 single point, 2 runs (24 atoms, cell with vacuum): 8.1 min (9 k-points) and 9.9 min (6 k-points) on 16 vCPUs (AMD EPYC).", "HSE06 single point, 2 runs (64 atoms, 4 k-points, cell with vacuum): 72 min to 2.5 h each on 32 vCPUs.", "Together these used 145 vCPU-hours.", "These runs were for 5 cuts of its faces together."]}}